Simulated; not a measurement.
{"film": "Ir", "face": "Ir(111)", "precursor": "Ir(MeCp)(chd)", "co_reactants": ["O2", "H2"], "abbreviations": {"MeCpH": "1-methylcyclopentadiene, C6H8", "MeCp": "methylcyclopentadienyl, C6H7", "chd": "1,3-cyclohexadiene, C6H8", "C6H6": "benzene, C6H6"}, "about": "A calculated cycle of thermal atomic layer deposition (ALD), in growth on one face of the film itself, so it says nothing of nucleation on another material. Its values are calculated, and use a measurement only where they say so. The precursor and the process may never have been tried, and volatility wasn't calculated. * marks an adsorbed species, (g) a gas and (s) a solid. Formulas show which atoms are joined, and no multiple bonds.", "caveat": "In rev-vdW-DF2's tests of this slab with Cl, CO and an adatom, a finer k-mesh than the energies' moved an energy of adsorption by up to 0.02 eV (1.0%), a wider cell (where the site was the same) by 0.05 eV (2.3%), and more held layers by 0.06 eV (2.9%), where the percentages are of those energies' mean size.", "series": ["Thermal ALD on Ir(111) with O2 and then H2, in which the metal's precursor changes", "Thermal ALD on Ir(111) from Ir(MeCp)(chd), in which the co-reactant changes", "Thermal ALD from Ir(MeCp)(chd) and O2 and then H2, in which the film or its face changes"], "conditions": "Ir(MeCp)(chd) at 10 Pa for 2 s, then O2 at 100 Pa for 10 s, then H2 at 100 Pa for 10 s, each followed by 5 s in vacuum.", "method": {"slab": "The slab was cut from the crystal at rev-vdW-DF2's lattice (a = 3.859 Å), and is 11.1 Å thick, with its lowest 67% of atoms held.", "dft": "Plane-wave PAW DFT in our DFT code. Each adsorbed fragment and each step was calculated alone on a slab about 11 to 14 Å wide. Learned potentials proposed poses and paths, and rev-vdW-DF2 gave the structures and the adsorbates' harmonic vibrations. r²SCAN+rVV10, optB88-vdW and RPBE are single points on those. optB88-vdW is close kin to rev-vdW-DF2, so their agreement shows little. RPBE has no dispersion, and can leave a molecule unbound on those structures, which acts as a false barrier to its landing, so its kinetics means little for bulky precursors.", "network": "The steps were listed by rule: the loss of each ligand, the scissions of small fragments, chosen transfers of H and of ligands, and the ways to volatile products. A step outside that list may be faster. A metal complex or silane that any of our cycles doses is taken only in the pose in which it lands, even where a step makes it on the face. Some have a form that is lower by 0.2 to about 2 eV, so such a step can be far too slow. A larger ligand breaks down only by the one or two routes that a rough search with the learned potential PET-MAD found easiest, and takes H in one order. That choice matters: for one Ru precursor, adding other cycles' carbon fragments cut the growth 7 to 600 times, and the precursor's own deposition thousands of times.", "rates": "Harmonic transition-state theory, on the adsorbates' own modes less a saddle's lowest, with those under 50 cm⁻¹ raised to that, and ideal gases with their full entropy. There's no tunnelling, and equivalent paths count once. Diffusion and a molecule's landing in its adsorbed state are assumed to have no barrier. An atom joins or leaves a solid, with no barrier, as a bare adatom. On a flat face a lone one usually lies well above the solid, so the last ligand may leave more easily at a real step or island. A metal atom can also do so with one of the face's O, as at a kink, and in a further run with one halogen. Either can give etching, which may or may not be real. Where DFT's layers of a compound film's own elements, or of Al or Zn, gather into islands, atoms also pass straight between those and the solids, which can speed etching as well as growth, though a step's values are a lone adatom's. Other atoms first have to leave theirs.", "simulation": "Our own mean-field rate equations, with 15 sites a nm² and nothing fitted to measurements, ran from the clean face for up to 100 cycles. Residues can go on building up for thousands, so even a growth that isn't marked as still changing may later fall, or stop. By-products never return, one with a metal, Si or B but no C or H leaves no faster than its vapour pressure in that functional allows (where it isn't also a reactant, and the calculated solids and 100 Pa of O2 can make it up; RPBE's is often many powers of ten above the others', and can give false etching), and the face keeps its structure. In a cycle, residues stay on top and block the face, and a solid that their chemical potentials favour is only noted. The precursor was also run by itself, on the steps that all its cycles on this face share, and once more with its metal's carbides, nitrides, oxides and phosphides free to grow and one atomic layer of the film within reach. Any carbon of its own can also become graphite, with no barrier, in a third such run, and in no other. In those three its own O, and its N except on a nitride, are crowded as its other fragments are. No other solid has a surface of its own, so the model can miss the growth of an oxide that ends a real window. The cycles ended sooner only where they repeated exactly, or were very slow to integrate. Any others are marked as still changing if their deposit varied by over 5% plus 0.005 atoms a nm² in the last 30, unless they swing. A swing's mean can depend on the time steps. Bare foreign adatoms that are under 1e-20 a site name no solid, unless the face also holds islands of them, or bare carbon chains.", "crowding": "A fragment's binding weakens as in DFT's layers of it, or of one with the same two or more atoms other than H, and steeply beyond the densest, which a small cell can make too sharp for a large ligand. Any other, and NH3, is raised by the layer's spreading pressure times its van der Waals footprint, and if it's volatile by at most its binding. Any attraction in DFT's layers is left out, unless single atoms gather into islands. A gas with a calculated vapour pressure counts as volatile above 1e-4 Pa, a sharp switch that can itself start or stop the growth. Only this cycle's own layers lend their curves, so another cycle on this face may crowd the same fragment differently. A molecule that may lie on top of the layer takes almost no room, so one that evaporates slowly can pile up past a layer. A metal complex's saddle is raised as its reactants are, and any other by the mean of its two sides. There are no hydrogen bonds between unlike species, so NH3 and H2O are hindered too much. In 5678 of our rev-vdW-DF2 calculations of a fragment or a saddle in a layer of another, made after this rule was chosen, the mean rise was 0.52 eV, and 0.80 eV by this rule, whose mean error was 0.50 eV (77% of the rises' mean size). 40% of those layers were of O, CO, Cl or F, and 75% on pure metals. A full layer can jam, since a step's products need their whole size in it, which can give a false lack of growth. Growth can be very sensitive to those sizes: making one residue 7% smaller cut one cycle's a hundredfold, and giving fragments that differ only in H their own sizes, in place of one, moved some onsets by over 200 K, in several functionals alike. The model also assumes that H crowds only H, that bare metal atoms crowd only each other, that a co-reactant's own O, N, halogen, Si, B, Al or Zn species crowd only each other (but for O beside a halide or oxide precursor), and that all the rest crowd each other. In DFT's layers those groups do crowd each other. The assumption stands in for a real layer's defects and for reactions on top of it, so the groups' amounts can add up to more than a real face holds. One further run has a single group. Where a layer was calculated in two cells, and its lone fragment binds more strongly in the wider one than in the narrower, that gain counts as part of the crowding here, also for the fragments that take its curve, and so isn't in the printed steps."}, "checks_against_measurements": ["This model missed our pass mark against published processes (70% of each outcome right, and temperatures within 50 K, better than guessing their median and 75% in order). So did an earlier version, whose cases guided its changes. It ran at its own doses, on flat faces, and is fitted to no case, but wasn't built blind to any. Growth counted, self-limited or not, at any temperature that the paper tried, unless one foreign solid stayed favoured. The figures are rev-vdW-DF2's. Its new cases are too few for a pass. Of 6 processes that grew the metal, it grew it in 3, but all of those are just old cases with one more dose. In 6 that grew an oxide or a nitride, it grew no metal, but nothing else either. For 7 precursors, its temperatures of decomposition were a mean 219 K from the published ones (42% of the absolute temperature; +162 K with its sign), or 120 K (23%; +40 K) if their carbon can become graphite, against 85 K for guessing their median. Many of the published ones are only upper bounds, and one is disputed. On the old cases, which are no test of the changes, it grew the metal in 19 of the 24 that did (RPBE in 4, and rev-vdW-DF2 in 2 if every adsorbate crowds every other), and wrongly in 3 of the 11 that didn't. It was off by 78 K (16%; +58 K) in 18 lowest reported temperatures of growth, against 47 K for guessing, and by 267 K (50%; +255 K) in 8 of decomposition, or 126 K (24%; +37 K) with graphite, against 86 K. Temperatures outside 50 to 650 °C count as those ends, and without graphite 9 of the 15 precursors didn't decompose below 650 °C. Most of the processes that grew the metal burn the ligands of Ru, Rh or Ir, and none confirms the model's growth from a chloride, or of a silicide or an aluminide.", "Against the tabulated enthalpies of 26 whole reactions of 12 precursors (halides, carbonyls and RuO₄), for each molecule of precursor, the mean absolute error was 1.57 eV (47% of the mean size) in rev-vdW-DF2, 1.59 (47%) in r²SCAN+rVV10, 1.94 (57%) in optB88-vdW and 1.76 (52%) in RPBE. Every one was too far uphill in every method, so the methods' spread doesn't show this error. VASP repeated three of them in all but RPBE, and was a further 0.05 to 0.36 eV uphill (2% to 13% of the error). In rev-vdW-DF2, 93 differences between them of over 0.3 eV (5.1 on average) were 15% off, and 95% had the right sign. So rev-vdW-DF2 missed our pass mark (0.5 eV and 15%). For 3 that burn two precursors' ligands, the mean absolute error was 5.53 eV (8.9% of the mean size) in rev-vdW-DF2, 4.46 (7.1%) in r²SCAN+rVV10, 5.67 (9.1%) in optB88-vdW and 4.88 (7.8%) in RPBE. So rev-vdW-DF2 missed our pass mark (the same).", "Against 15 barriers of small molecules on Ru, Rh, Ir and NiAl, derived from measurements (three are those of functionals that match molecular beams, one of them RPBE), the mean absolute error was 0.41 eV (46% of the mean size) in rev-vdW-DF2, 0.50 (55%) in r²SCAN+rVV10, 0.35 (39%) in optB88-vdW and 0.16 (18%) in RPBE. On average rev-vdW-DF2 put the 7 from the gas 0.56 eV (77%) too low, the 5 splittings on the surface 0.29 eV (31%) too low and the 3 recombinations 0.28 eV (22%) too high. In rev-vdW-DF2, 29 differences between them of over 0.2 eV (0.87 on average) were 58% off, and 86% had the right sign. So rev-vdW-DF2 missed our pass mark (0.2 eV and 25%, with differences under 50% off and 85% right in sign). RPBE met it. Trends between faces are barely tested. No measured case had a halogen, a precursor or a large ligand, or was on Mo or a silicide.", "Against 9 binding energies of H, O and small molecules on Ru, Rh and Ir, derived from measurements, the mean absolute error was 0.33 eV (29% of the mean size) in rev-vdW-DF2, 0.49 (43%) in r²SCAN+rVV10, 0.33 (29%) in optB88-vdW and 0.29 (25%) in RPBE. In rev-vdW-DF2, all of them were too strong. RPBE's error is mostly that of NH₃ and two alkanes, which it binds too weakly or not at all. In rev-vdW-DF2, 7 differences between them of over 0.2 eV (0.61 on average) were 25% off, and 100% had the right sign. So rev-vdW-DF2 missed our pass mark (0.2 eV and 25%, with differences under 50% off and 85% right in sign). Trends between faces are barely tested. No measured case had a halogen, a precursor or a large ligand, or was on Mo or a compound."], "this_network": {"fragments": 108, "steps": {"with a saddle": 183, "with no saddle on their lowest proposed path": 1, "with an estimated top": 7, "left out for want of a value": 1}, "layers": 12, "left_out": ["CH3CH* + O* → CH3C* + OH*"]}, "how_steps_are_given": "Each functional's list is the reaction energy and the barrier (electronic, in eV), and log10 of the rate constant per second at 200, 300 and 400 °C. All are for the bare face, and count from reactants that lie apart, so crowding changes them. A rate is the constant times each reactant's coverage, and a landing's is for one site at its dose's pressure. The bonds and the prefactor are rev-vdW-DF2's, and the prefactor goes with the electronic barrier at 300 °C. The lists of fastest steps rank only scissions, chosen transfers and desorption, and not additions or most other reverse steps, which may be faster.", "cycle": {"simulation": "rev-vdW-DF2's at 250 °C", "outcome": "self-limited growth", "its last cycle's balance for each Ir atom, to two figures, without traces but with side reactions, which an endless supply of gas can make huge": "Ir(MeCp)(chd)(g) + 3.5 H2(g) + 15 O2(g) → Ir(s) + 0.32 C6H6(g) + 10 CO2(g) + 10 H2O(g)", "route": "One closed route along that cycle's net flows, for one unit of Ir. Others run beside it, so its net reaction needn't be the balance. On balance this route takes up no H2.", "net": {"reaction": "Ir(MeCp)(chd)(g) + 63/4 O2(g) → Ir(s) + 12 CO2(g) + 15/2 H2O(g)", "electronic energy, and free energy at 200, 300 and 400 °C with each gas at 1 bar, in eV": {"rev-vdW-DF2": [-66.17, -67.4, -67.74, -68.09], "r²SCAN+rVV10": [-65.55, -66.78, -67.12, -67.47], "optB88-vdW": [-66.25, -67.48, -67.82, -68.17], "RPBE": [-65.16, -66.39, -66.73, -67.08]}, "agreement": "The functionals agree on the sign at 300 °C, where they differ by up to 1.09 eV, or 2% of its mean size.", "by_other_methods": {"about": "Enthalpy at 298 K, partly from measurement. The gases and the solid's free atoms are in each method, in Gaussians, with rev-vdW-DF2's vibrations. The atoms condense by their elements' measured enthalpies of sublimation (CRC Handbook, 2000), and a compound forms from its elements in rev-vdW-DF2. It has no spin–orbit coupling, whose lowering of a heavy atom would put deposition further downhill. No rate or simulation uses it. Against the tabulated enthalpies of 12 reductions of gaseous halides and oxides by H₂, the mean absolute error was 0.46 eV (20% of the mean size) in ωB97M-V, 0.55 (23%) in ωB97M(2) and 0.35 (15%) in CCSD(T). So ωB97M-V missed our pass mark (0.5 eV and 15%). On the 26 reactions by which the slabs' methods were checked, the mean absolute error was 0.72 eV (21% of the mean size) in ωB97M-V, 0.85 (25%) in ωB97M(2) and 0.32 (9.4%) in CCSD(T). On the 3 that burn ligands, the mean absolute error was 1.68 eV (2.7% of the mean size) in ωB97M-V, 1.68 (2.7%) in ωB97M(2) and 0.32 (2.1%) in CCSD(T) (on the 1 that gave a value). No scored case had Rh or Ir.", "enthalpy_at_25_°C_eV": {"CCSD(T)": -69.5, "ωB97M-V": -68.44, "ωB97M(2)": -67.99}}}, "doses": [{"dose": "Ir(MeCp)(chd)", "sum": "Ir(MeCp)(chd)(g) → Ir(s) + 2 CCHCHCHC* + 9/2 H2(g) + 2 C*", "steps": [{"step": "Ir(MeCp)(chd)(g) → Ir(MeCp)(chd)*", "rev-vdW-DF2": [-1.18, 0.0, 3.6, 3.6, 3.6], "r²SCAN+rVV10": [-1.57, 0.0, 3.6, 3.6, 3.6], "optB88-vdW": [-1.26, 0.0, 3.6, 3.6, 3.6], "RPBE": [0.53, 0.53, -7.6, -6.5, -5.7]}, {"step": "Ir(MeCp)(chd)* → Ir(chd)* + (MeCp)*", "note": "Its top isn't a converged saddle, but is held where a learned potential's was.", "rev-vdW-DF2": [-2.94, 0.32, 9.7, 10.1, 10.4], "r²SCAN+rVV10": [-3.18, 0.25, 10.5, 10.8, 11.0], "optB88-vdW": [-2.81, 0.43, 8.5, 9.1, 9.6], "RPBE": [-2.25, 1.01, 2.3, 4.0, 5.2], "log10_prefactor": 12.9}, {"step": "Ir(chd)* → Ir(cyclo[CH2CHCHCHCHCH])* + H*", "rev-vdW-DF2": [-0.08, 0.57, 8.1, 8.8, 9.4], "r²SCAN+rVV10": [-0.14, 0.59, 7.8, 8.7, 9.2], "optB88-vdW": [-0.04, 0.58, 8.0, 8.8, 9.3], "RPBE": [0.04, 0.87, 4.9, 6.2, 7.2], "bonds_at_the_saddle": "C–H 1.53 Å", "log10_prefactor": 13.9}, {"step": "Ir(cyclo[CH2CHCHCHCHCH])* → Ir* + cyclo[CH2CHCHCHCHCH]*", "rev-vdW-DF2": [0.1, 0.68, 4.5, 5.6, 6.4], "r²SCAN+rVV10": [0.0, 0.62, 5.2, 6.2, 6.9], "optB88-vdW": [0.19, 0.78, 3.5, 4.8, 5.7], "RPBE": [0.91, 1.55, -4.7, -2.0, -0.1], "bonds_at_the_saddle": "Ir–C 2.31 Å", "log10_prefactor": 11.6}, {"step": "cyclo[CH2CHCHCHCHCH]* → C6H6* + H*", "rev-vdW-DF2": [-0.47, 0.44, 9.3, 9.9, 10.4], "r²SCAN+rVV10": [-0.54, 0.41, 9.6, 10.2, 10.6], "optB88-vdW": [-0.41, 0.54, 8.2, 9.0, 9.6], "RPBE": [-0.35, 0.55, 8.1, 9.0, 9.6], "bonds_at_the_saddle": "C–H 1.50 Å", "log10_prefactor": 13.8}, {"step": "(MeCp)* → cyclo[C(CH2)CHCHCHCH]* + H*", "rev-vdW-DF2": [-0.49, 0.51, 9.1, 9.9, 10.4], "r²SCAN+rVV10": [-0.62, 0.43, 9.9, 10.5, 11.0], "optB88-vdW": [-0.43, 0.61, 8.0, 9.0, 9.6], "RPBE": [-0.32, 0.66, 7.5, 8.5, 9.3], "bonds_at_the_saddle": "C–H 1.38 Å", "log10_prefactor": 14.3}, {"step": "cyclo[C(CH2)CHCHCHCH]* → cyclo[C(CH)CHCHCHCH]* + H*", "rev-vdW-DF2": [0.59, 1.1, 2.6, 4.4, 5.7], "r²SCAN+rVV10": [0.54, 1.11, 2.6, 4.4, 5.7], "optB88-vdW": [0.68, 1.21, 1.4, 3.4, 4.9], "RPBE": [0.67, 1.19, 1.7, 3.7, 5.1], "bonds_at_the_saddle": "C–H 1.51 Å", "log10_prefactor": 14.1}, {"step": "C6H6* → cyclo[CCHCHCHCHCH]* + H*", "rev-vdW-DF2": [0.56, 1.2, 2.2, 4.2, 5.7], "r²SCAN+rVV10": [0.47, 1.16, 2.6, 4.5, 5.9], "optB88-vdW": [0.62, 1.29, 1.2, 3.4, 4.9], "RPBE": [0.6, 1.26, 1.6, 3.7, 5.2], "bonds_at_the_saddle": "C–H 1.58 Å", "log10_prefactor": 14.7}, {"step": "cyclo[C(CH)CHCHCHCH]* → cyclo[C(C)CHCHCHCH]* + H*", "rev-vdW-DF2": [0.02, 0.63, 7.7, 8.7, 9.4], "r²SCAN+rVV10": [-0.04, 0.61, 8.0, 8.9, 9.6], "optB88-vdW": [0.08, 0.71, 6.9, 8.0, 8.8], "RPBE": [0.07, 0.69, 7.1, 8.2, 9.0], "bonds_at_the_saddle": "C–H 1.49 Å", "log10_prefactor": 14.3}, {"step": "cyclo[CCHCHCHCHCH]* → cyclo[CCCHCHCHCH]* + H*", "rev-vdW-DF2": [0.26, 1.01, 3.8, 5.6, 6.9], "r²SCAN+rVV10": [0.37, 1.17, 2.1, 4.2, 5.7], "optB88-vdW": [0.09, 0.84, 5.6, 7.1, 8.1], "RPBE": [-0.25, 0.51, 9.1, 10.0, 10.7], "bonds_at_the_saddle": "C–H 1.23 Å", "log10_prefactor": 14.5}, {"step": "cyclo[CCCHCHCHCH]* → CCHCHCHCHC*", "rev-vdW-DF2": [-0.6, 1.0, 3.3, 5.1, 6.3], "r²SCAN+rVV10": [-0.85, 1.04, 2.9, 4.7, 6.0], "optB88-vdW": [-0.36, 1.08, 2.5, 4.4, 5.7], "RPBE": [-0.09, 1.03, 3.0, 4.8, 6.1], "bonds_at_the_saddle": "C–C 1.85 Å", "log10_prefactor": 13.9}, {"step": "cyclo[C(C)CHCHCHCH]* → cyclo[C(C)CCHCHCH]* + H*", "rev-vdW-DF2": [0.34, 0.98, 4.6, 6.3, 7.4], "r²SCAN+rVV10": [0.34, 1.02, 4.2, 5.9, 7.1], "optB88-vdW": [0.28, 0.96, 4.9, 6.5, 7.6], "RPBE": [0.17, 0.84, 6.1, 7.5, 8.5], "bonds_at_the_saddle": "C–H 1.47 Å", "log10_prefactor": 14.9}, {"step": "cyclo[C(C)CCHCHCH]* → CCHCHCHCC*", "rev-vdW-DF2": [-0.29, 0.95, 4.1, 5.8, 7.0], "r²SCAN+rVV10": [-0.3, 1.03, 3.2, 5.1, 6.4], "optB88-vdW": [-0.37, 0.93, 4.3, 6.0, 7.2], "RPBE": [-0.51, 0.8, 5.7, 7.1, 8.2], "bonds_at_the_saddle": "C–C 1.96 Å", "log10_prefactor": 14.2}, {"step": "CCHCHCHCHC* → CCHCHCHCC* + H*", "rev-vdW-DF2": [0.47, 1.58, -1.3, 1.4, 3.4], "r²SCAN+rVV10": [0.55, 1.74, -3.0, 0.0, 2.2], "optB88-vdW": [0.34, 1.5, -0.5, 2.1, 4.0], "RPBE": [0.12, 1.29, 1.7, 4.0, 5.5], "bonds_at_the_saddle": "C–H 1.41 Å", "log10_prefactor": 15.3}, {"step": "CCHCHCHCC* → CCHCHCHC* + C*", "times": "2", "rev-vdW-DF2": [-0.56, 0.9, 4.0, 5.6, 6.7], "r²SCAN+rVV10": [-0.75, 0.92, 3.8, 5.4, 6.6], "optB88-vdW": [-0.4, 1.0, 3.0, 4.8, 6.0], "RPBE": [-0.23, 1.04, 2.5, 4.4, 5.7], "bonds_at_the_saddle": "C–C 1.92 Å", "log10_prefactor": 13.5}, {"step": "2 H* → H2*", "times": "9/2", "rev-vdW-DF2": [0.96, 1.01, 4.0, 6.0, 7.3], "r²SCAN+rVV10": [1.18, 1.19, 2.2, 4.4, 6.0], "optB88-vdW": [0.88, 0.95, 4.7, 6.5, 7.8], "RPBE": [0.77, 0.93, 4.9, 6.7, 7.9], "bonds_at_the_saddle": "H–H 0.76 Å", "log10_prefactor": 14.9}, {"step": "H2* → H2(g)", "times": "9/2", "rev-vdW-DF2": [0.05, 0.05, 11.1, 11.0, 11.0], "r²SCAN+rVV10": [0.06, 0.06, 11.0, 10.9, 10.9], "optB88-vdW": [0.06, 0.06, 11.0, 10.9, 10.9], "RPBE": [-0.02, 0.0, 11.8, 11.6, 11.5], "log10_prefactor": 11.4}, {"step": "Ir* → Ir(s)", "reaction_energy_eV": {"rev-vdW-DF2": -1.83, "r²SCAN+rVV10": -1.93, "optB88-vdW": -1.73, "RPBE": -1.72}}]}, {"dose": "O2", "sum": "2 CCHCHCHC* + 63/4 O2(g) + 2 C* → 12 CO2(g) + 3 H2O(g) + 9/2 O*", "steps": [{"step": "O2(g) → O2*", "times": "63/4", "rev-vdW-DF2": [-1.59, 0.0, 5.2, 5.1, 5.1], "r²SCAN+rVV10": [-1.55, 0.0, 5.2, 5.1, 5.1], "optB88-vdW": [-1.61, 0.0, 5.2, 5.1, 5.1], "RPBE": [-0.87, 0.0, 5.2, 5.1, 5.1]}, {"step": "O2* → 2 O*", "times": "63/4", "rev-vdW-DF2": [-2.37, 0.13, 11.9, 12.1, 12.3], "r²SCAN+rVV10": [-2.57, 0.22, 10.9, 11.3, 11.6], "optB88-vdW": [-2.37, 0.1, 12.2, 12.4, 12.5], "RPBE": [-2.16, 0.13, 11.8, 12.1, 12.2], "bonds_at_the_saddle": "O–O 1.68 Å", "log10_prefactor": 13.2}, {"step": "CCHCHCHC* + O* → CCHCH(O)CHC*", "times": "2", "rev-vdW-DF2": [0.71, 1.25, -1.2, 1.1, 2.8], "r²SCAN+rVV10": [0.72, 1.4, -2.8, -0.2, 1.6], "optB88-vdW": [0.77, 1.26, -1.2, 1.1, 2.7], "RPBE": [0.76, 1.26, -1.3, 1.0, 2.7], "bonds_at_the_saddle": "C–O 2.01 Å", "log10_prefactor": 12.1}, {"step": "CCHCH(O)CHC* → CCHCHO* + CHC*", "times": "2", "rev-vdW-DF2": [0.11, 0.87, 5.2, 6.7, 7.8], "r²SCAN+rVV10": [0.01, 0.9, 4.9, 6.5, 7.6], "optB88-vdW": [0.09, 0.84, 5.5, 7.0, 8.0], "RPBE": [-0.01, 0.87, 5.2, 6.8, 7.9], "bonds_at_the_saddle": "C–C 2.26 Å", "log10_prefactor": 14.4}, {"step": "CCHCHO* → CCHCO* + H*", "times": "2", "rev-vdW-DF2": [-0.08, 0.65, 7.9, 8.9, 9.6], "r²SCAN+rVV10": [-0.07, 0.68, 7.5, 8.5, 9.3], "optB88-vdW": [-0.04, 0.71, 7.1, 8.3, 9.1], "RPBE": [-0.16, 0.56, 8.8, 9.6, 10.2], "bonds_at_the_saddle": "C–H 1.46 Å", "log10_prefactor": 14.5}, {"step": "CCHCO* → CHC* + CO*", "times": "2", "rev-vdW-DF2": [-0.43, 0.69, 6.9, 8.1, 8.9], "r²SCAN+rVV10": [-0.61, 0.68, 7.0, 8.2, 9.0], "optB88-vdW": [-0.43, 0.67, 7.1, 8.3, 9.1], "RPBE": [-0.52, 0.69, 6.9, 8.2, 9.0], "bonds_at_the_saddle": "C–C 2.06 Å", "log10_prefactor": 14.2}, {"step": "CHC* + O* → CHCO*", "times": "4", "rev-vdW-DF2": [-0.66, 1.32, -1.1, 1.3, 3.0], "r²SCAN+rVV10": [-0.48, 1.48, -2.9, -0.1, 1.8], "optB88-vdW": [-0.74, 1.29, -0.9, 1.5, 3.2], "RPBE": [-0.95, 1.3, -1.0, 1.5, 3.1], "bonds_at_the_saddle": "C–O 2.00 Å", "log10_prefactor": 12.9}, {"step": "CHCO* → CO* + CH*", "times": "4", "rev-vdW-DF2": [-1.31, 0.41, 9.4, 10.1, 10.6], "r²SCAN+rVV10": [-1.49, 0.37, 9.9, 10.5, 10.9], "optB88-vdW": [-1.3, 0.44, 9.2, 9.9, 10.4], "RPBE": [-1.37, 0.39, 9.6, 10.3, 10.8], "bonds_at_the_saddle": "C–C 1.66 Å", "log10_prefactor": 13.7}, {"step": "CH* + O* → HCO*", "times": "4", "rev-vdW-DF2": [0.29, 1.7, -4.9, -1.7, 0.5], "r²SCAN+rVV10": [0.35, 1.84, -6.3, -2.9, -0.5], "optB88-vdW": [0.21, 1.69, -4.7, -1.6, 0.6], "RPBE": [0.12, 1.67, -4.5, -1.4, 0.8], "bonds_at_the_saddle": "C–O 1.88 Å", "log10_prefactor": 13.2}, {"step": "HCO* → CO* + H*", "times": "4", "rev-vdW-DF2": [-1.07, 0.51, 8.8, 9.6, 10.2], "r²SCAN+rVV10": [-1.16, 0.61, 7.7, 8.8, 9.5], "optB88-vdW": [-1.07, 0.5, 8.9, 9.7, 10.3], "RPBE": [-1.24, 0.36, 10.4, 10.9, 11.3], "bonds_at_the_saddle": "C–H 1.18 Å", "log10_prefactor": 14.1}, {"step": "C* + O* → CO*", "times": "2", "rev-vdW-DF2": [-1.25, 1.87, -6.5, -3.0, -0.6], "r²SCAN+rVV10": [-1.18, 2.06, -8.5, -4.7, -2.0], "optB88-vdW": [-1.36, 1.87, -6.5, -3.0, -0.6], "RPBE": [-1.66, 1.83, -6.0, -2.6, -0.3], "bonds_at_the_saddle": "C–O 1.82 Å", "log10_prefactor": 13.4}, {"step": "CO* + O* → CO2*", "times": "12", "rev-vdW-DF2": [0.8, 1.28, -0.9, 1.5, 3.2], "r²SCAN+rVV10": [0.99, 1.42, -2.3, 0.4, 2.2], "optB88-vdW": [0.75, 1.3, -1.0, 1.4, 3.0], "RPBE": [0.36, 1.35, -1.5, 1.0, 2.7], "bonds_at_the_saddle": "O–C 1.76 Å", "log10_prefactor": 12.8}, {"step": "CO2* → CO2(g)", "times": "12", "rev-vdW-DF2": [0.17, 0.17, 12.3, 12.5, 12.6], "r²SCAN+rVV10": [0.26, 0.26, 11.4, 11.7, 11.9], "optB88-vdW": [0.22, 0.22, 11.8, 12.0, 12.2], "RPBE": [-0.1, 0.0, 13.0, 13.1, 13.1], "log10_prefactor": 14.0}, {"step": "H* + O* → OH*", "times": "6", "rev-vdW-DF2": [0.26, 1.18, 1.0, 3.1, 4.6], "r²SCAN+rVV10": [0.29, 1.33, -0.6, 1.8, 3.5], "optB88-vdW": [0.25, 1.21, 0.7, 2.9, 4.4], "RPBE": [0.2, 1.17, 1.1, 3.2, 4.7], "bonds_at_the_saddle": "O–H 1.43 Å", "log10_prefactor": 13.5}, {"step": "2 OH* → H2O* + O*", "times": "3", "rev-vdW-DF2": [-0.49, 0.0, 13.0, 13.1, 13.1], "r²SCAN+rVV10": [-0.47, 0.0, 13.0, 13.1, 13.1], "optB88-vdW": [-0.48, 0.0, 13.0, 13.1, 13.1], "RPBE": [-0.58, 0.0, 13.0, 13.1, 13.1], "bonds_at_the_saddle": "O–H 1.23 Å, H–O 1.20 Å", "log10_prefactor": 13.1}, {"step": "H2O* → H2O(g)", "times": "3", "rev-vdW-DF2": [0.53, 0.53, 10.0, 10.8, 11.3], "r²SCAN+rVV10": [0.7, 0.7, 8.2, 9.3, 10.1], "optB88-vdW": [0.52, 0.52, 10.1, 10.9, 11.4], "RPBE": [0.08, 0.08, 13.0, 13.1, 13.1], "log10_prefactor": 15.5}]}, {"dose": "H2", "sum": "9/2 H2(g) + 9/2 O* → 9/2 H2O(g)", "steps": [{"step": "H2(g) → H2*", "times": "9/2", "rev-vdW-DF2": [-0.05, 0.0, 5.8, 5.7, 5.7], "r²SCAN+rVV10": [-0.06, 0.0, 5.8, 5.7, 5.7], "optB88-vdW": [-0.06, 0.0, 5.8, 5.7, 5.7], "RPBE": [0.02, 0.02, 5.8, 5.7, 5.7]}, {"step": "H2* → 2 H*", "times": "9/2", "rev-vdW-DF2": [-0.96, 0.06, 10.7, 10.8, 10.9], "r²SCAN+rVV10": [-1.18, 0.0, 11.3, 11.3, 11.3], "optB88-vdW": [-0.88, 0.07, 10.6, 10.7, 10.8], "RPBE": [-0.77, 0.16, 9.6, 9.9, 10.1], "bonds_at_the_saddle": "H–H 0.76 Å", "log10_prefactor": 11.3}, {"step": "H* + O* → OH*", "times": "9/2", "values": "as above"}, {"step": "OH* + H* → H2O*", "times": "9/2", "rev-vdW-DF2": [-0.23, 0.56, 7.7, 8.6, 9.3], "r²SCAN+rVV10": [-0.18, 0.68, 6.4, 7.5, 8.4], "optB88-vdW": [-0.23, 0.57, 7.5, 8.5, 9.2], "RPBE": [-0.38, 0.49, 8.4, 9.3, 9.8], "bonds_at_the_saddle": "O–H 1.48 Å", "log10_prefactor": 13.6}, {"step": "H2O* → H2O(g)", "times": "9/2", "values": "as above"}]}]}, "competing_reactions": {"fastest_steps_of_each_reactant_and_ligand": {"Ir(MeCp)(chd)*": [{"step": "Ir(MeCp)(chd)* → Ir(chd)* + (MeCp)*", "values": "as above"}, {"step": "Ir(MeCp)(chd)* → Ir(cyclo[CH2CHCHCHCHCH])(MeCp)* + H*", "rev-vdW-DF2": [-2.83, 0.49, 8.9, 9.8, 10.4], "r²SCAN+rVV10": [-3.16, 0.63, 7.4, 8.5, 9.3], "optB88-vdW": [-2.6, 0.49, 9.0, 9.8, 10.4], "RPBE": [-1.2, 0.03, 13.0, 13.1, 13.1], "bonds_at_the_saddle": "C–H 1.60 Å", "log10_prefactor": 14.1}, {"step": "Ir(MeCp)(chd)* → Ir(cyclo[C(CH2)CHCHCHCH])(chd)* + H*", "rev-vdW-DF2": [-2.82, 0.6, 7.7, 8.8, 9.5], "r²SCAN+rVV10": [-3.1, 0.62, 7.5, 8.6, 9.3], "optB88-vdW": [-2.63, 0.71, 6.6, 7.8, 8.7], "RPBE": [-1.71, 0.58, 8.0, 9.0, 9.7], "bonds_at_the_saddle": "C–H 1.44 Å", "log10_prefactor": 14.1}, {"step": "Ir(MeCp)(chd)* → Ir(MeCp)(chd)(g)", "rev-vdW-DF2": [1.18, 1.18, 5.9, 8.1, 9.6], "r²SCAN+rVV10": [1.57, 1.57, 1.8, 4.6, 6.6], "optB88-vdW": [1.26, 1.26, 5.0, 7.3, 8.9], "RPBE": [-0.53, 0.0, 13.0, 13.1, 13.1], "log10_prefactor": 18.5}], "O2*": [{"step": "O2* → 2 O*", "values": "as above"}, {"step": "O2* → O2(g)", "rev-vdW-DF2": [1.59, 1.59, 0.3, 3.2, 5.1], "r²SCAN+rVV10": [1.55, 1.55, 0.8, 3.6, 5.5], "optB88-vdW": [1.61, 1.61, 0.2, 3.0, 5.0], "RPBE": [0.87, 0.87, 8.0, 9.5, 10.5], "log10_prefactor": 17.2}], "H2*": [{"step": "H2* → H2(g)", "values": "as above"}, {"step": "H2* → 2 H*", "values": "as above"}], "(MeCp)*": [{"step": "(MeCp)* → cyclo[C(CH2)CHCHCHCH]* + H*", "values": "as above"}, {"step": "(MeCp)* + O* → cyclo[C(CH2)CHCHCHCH]* + OH*", "rev-vdW-DF2": [-0.23, 1.1, 2.5, 4.3, 5.6], "r²SCAN+rVV10": [-0.33, 1.15, 2.0, 3.9, 5.2], "optB88-vdW": [-0.18, 1.11, 2.4, 4.3, 5.5], "RPBE": [-0.12, 1.13, 2.2, 4.0, 5.4], "bonds_at_the_saddle": "C–H 1.46 Å, H–O 1.13 Å", "log10_prefactor": 14.0}], "chd*": [{"step": "chd* → cyclo[CH2CHCHCHCHCH]* + H*", "rev-vdW-DF2": [-0.48, 0.44, 9.2, 9.8, 10.3], "r²SCAN+rVV10": [-0.6, 0.4, 9.6, 10.2, 10.6], "optB88-vdW": [-0.42, 0.53, 8.2, 9.0, 9.6], "RPBE": [-0.35, 0.56, 7.9, 8.8, 9.4], "bonds_at_the_saddle": "C–H 1.48 Å", "log10_prefactor": 13.7}, {"step": "chd* → chd(g)", "rev-vdW-DF2": [2.53, 2.53, -7.9, -3.2, 0.0], "r²SCAN+rVV10": [2.96, 2.96, -12.5, -7.0, -3.3], "optB88-vdW": [2.38, 2.38, -6.3, -1.9, 1.1], "RPBE": [0.81, 0.81, 10.5, 11.9, 12.9], "log10_prefactor": 19.0}]}, "the_precursor_alone": {"about": "One dose and purge of the precursor on the clean face at 400 °C, in rev-vdW-DF2's simulation.", "gases_given_off_less_taken_up_per_nm2": {"H2(g)": 6.2, "Ir(MeCp)(chd)(g)": -1.7, "C6H6(g)": 0.55}, "left_on_each_nm2": {"CCHCHCHC*": 2.6, "CCHCHC*": 0.82, "C*": 0.56}, "one_of_its_routes": "Ir(MeCp)(chd)(g) → Ir(s) + C6H6(g) + CCHCHCHC* + 3 H2(g) + C*", "steps": [{"step": "Ir(MeCp)(chd)(g) → Ir(MeCp)(chd)*", "values": "as above"}, {"step": "Ir(MeCp)(chd)* → Ir(chd)* + (MeCp)*", "values": "as above"}, {"step": "Ir(chd)* → Ir(cyclo[CH2CHCHCHCHCH])* + H*", "values": "as above"}, {"step": "Ir(cyclo[CH2CHCHCHCHCH])* → Ir* + cyclo[CH2CHCHCHCHCH]*", "values": "as above"}, {"step": "cyclo[CH2CHCHCHCHCH]* → C6H6* + H*", "values": "as above"}, {"step": "(MeCp)* → cyclo[C(CH2)CHCHCHCH]* + H*", "values": "as above"}, {"step": "cyclo[C(CH2)CHCHCHCH]* → cyclo[C(CH)CHCHCHCH]* + H*", "values": "as above"}, {"step": "C6H6* → C6H6(g)", "rev-vdW-DF2": [2.29, 2.29, -6.0, -1.8, 1.1], "r²SCAN+rVV10": [2.73, 2.73, -10.8, -5.8, -2.3], "optB88-vdW": [2.04, 2.04, -3.4, 0.3, 2.9], "RPBE": [0.5, 0.5, 13.0, 13.1, 13.1], "log10_prefactor": 18.3}, {"step": "cyclo[C(CH)CHCHCHCH]* → cyclo[C(C)CHCHCHCH]* + H*", "values": "as above"}, {"step": "cyclo[C(C)CHCHCHCH]* → cyclo[C(C)CCHCHCH]* + H*", "values": "as above"}, {"step": "cyclo[C(C)CCHCHCH]* → CCHCHCHCC*", "values": "as above"}, {"step": "CCHCHCHCC* → CCHCHCHC* + C*", "values": "as above"}, {"step": "2 H* → H2*", "times": "3", "values": "as above"}, {"step": "H2* → H2(g)", "times": "3", "values": "as above"}, {"step": "Ir* → Ir(s)", "values": "as above"}]}, "by_thermodynamics": {"about": "Each reactant's most favourable overall reaction by itself or with the film, whatever its rate, among the calculated solids and this network's gases, by rev-vdW-DF2's free energy at 300 °C.", "Ir(MeCp)(chd)": {"reaction": "Ir(MeCp)(chd)(g) → Ir(s) + 33/4 C(s) + 15/4 CH4(g)", "electronic energy, and free energy at 200, 300 and 400 °C with each gas at 1 bar, in eV": {"rev-vdW-DF2": [-5.45, -7.22, -7.55, -7.87], "r²SCAN+rVV10": [-5.63, -7.41, -7.73, -8.05], "optB88-vdW": [-5.64, -7.41, -7.74, -8.06], "RPBE": [-4.45, -6.23, -6.56, -6.87]}, "agreement": "The functionals agree on the sign at 300 °C, where they differ by up to 1.18 eV, or 16% of its mean size."}, "O2": {"reaction": "Ir(s) + O2(g) → IrO2(s)", "electronic energy, and free energy at 200, 300 and 400 °C with each gas at 1 bar, in eV": {"rev-vdW-DF2": [-2.81, -1.81, -1.61, -1.41], "r²SCAN+rVV10": [-2.98, -1.98, -1.78, -1.58], "optB88-vdW": [-3.06, -2.06, -1.87, -1.67], "RPBE": [-1.8, -0.8, -0.61, -0.41]}, "agreement": "The functionals agree on the sign at 300 °C, where they differ by up to 1.26 eV, or 86% of its mean size."}, "H2": "none"}, "decomposition_in_the_gas": {"method": "Single points in Gaussian bases in our DFT code, on PBE0-D3(BJ) structures, for the single steps that a search with the learned potential OrbMol-v2 found likeliest. Saddles have transition-state theory's rates, and bonds that break without one a ceiling, from rejoining at every collision. The rates are for 10 Pa of the vapour in 100 Pa of N2, and are forward ones alone, so less is lost where the products rejoin. Surfaces, chains and routes of several steps aren't counted, and can be far faster. Against 5 measured rates of silanes' and aluminium alkyls' eliminations at high pressure, the rates were off by a mean factor of 18.1 in ωB97M-V, 19.8 in PBE0-D3(BJ) and 86.0 in r²SCAN-D4. As free-energy barriers, in ωB97M-V, 8 differences between them of over 0.2 eV (0.68 on average) were 29% off, and 100% had the right sign. So ωB97M-V missed our pass mark (tenfold, with differences under 50% off and 85% right in sign). No transition metal's rate was checked, nor the slowing at low pressure. These rates aren't in the simulation.", "Ir(MeCp)(chd)": {"fastest_at_400_°C": "Ir(MeCp)(chd) → IrH(chd) + cyclo[C(CH2)CHCHCHCH]", "doubts": ["A cyclic diene can pass its hydrogens to the metal and on to another ligand, or lose them as H2, in several steps, which the total lacks."], "log10 of a ceiling on the calculated channels' forward rate per second at 200, 300 and 400 °C": {"ωB97M-V": [-22.2, -14.9, -9.7], "PBE0-D3(BJ)": [-22.1, -14.8, -9.7], "r²SCAN-D4": [-19.7, -12.8, -7.9], "ωB97M(2)": [-24.3, -16.7, -11.3], "CCSD(T)": [-21.0, -13.8, -8.8]}}, "O2": {"fastest_at_400_°C": "O2 → 2 O", "log10 of a ceiling on the calculated channels' forward rate per second at 200, 300 and 400 °C": {"ωB97M-V": [-48.3, -38.7, -32.0], "PBE0-D3(BJ)": [-49.1, -39.4, -32.5], "r²SCAN-D4": [-51.4, -41.2, -34.1], "ωB97M(2)": [-47.9, -38.4, -31.7], "CCSD(T)": [-45.8, -36.6, -30.2]}}, "H2": {"fastest_at_400_°C": "H2 → 2 H", "log10 of a ceiling on the calculated channels' forward rate per second at 200, 300 and 400 °C": {"ωB97M-V": [-39.8, -31.6, -25.8], "PBE0-D3(BJ)": [-38.0, -30.1, -24.5], "r²SCAN-D4": [-39.4, -31.3, -25.6], "ωB97M(2)": [-39.8, -31.6, -25.8], "CCSD(T)": [-40.2, -31.9, -26.1]}}}}, "simulated_growth": {"about": "Simulated every 25 °C. Growth is the metal's atoms a nm² in the last cycle, and counts from 0.15. It's unlimited, as in chemical vapour deposition, if it's over 30 or if a dose of the precursor by itself still deposits over a quarter as much after 200 to 1,900 s of it, on the shared steps, which lack any traps or routes that this cycle's add. That deposit may then still be changing, by tenfold or more. What one reactant deposits otherwise is named at about that share, and etching is a net loss of the metal. Such rates assume an endless supply of gas. Self-limited growth needn't be saturated, since the cycle may clear the residues that stop a reactant by itself. A window is where growth is self-limited, the metal's share of the deposit is within 9 at.% of the film's, the precursor doesn't go on depositing with its residues, and no foreign solid is named. One is named only if it's favoured at the end of every dose (in unlimited growth, of the precursor's), among the elements and the incomplete set of compounds, nearly all binary, that were calculated. The face also has to hold over one atom a nm² of each of its foreign elements, even if only in whole ligands, so a solid may be favoured within a window too. Of several, the one that gains most for each of its atoms is named, though another may be more stable. Wherever growth passed those tests as self-limited, up to five cycles were also run with the precursor's dose 100 times as long, and likewise with that of any co-reactant with Al or Zn. The precursor's part of a deposit is its metal, and that co-reactant's is all the rest. Unless that part was then under 4.5 atoms a nm², or under 7.5 times the usual growth, whole runs followed with the dose 10 and 100 times as long, and one that swings gives its mean. A rise from one length to the next is steep if each usual dose's length adds over 0.15 atoms a nm², and over a quarter of the usual growth. Growth doesn't count as self-limited where that part passes 45 atoms a nm² (80 for the precursor on a metal, with a co-reactant of Si or B, or with one of Al or Zn where the precursor alone deposits under 0.15) with or after a steep rise, even if it then levels off. Where the hundredfold dose gave under 45, but over 13.5 and over 22.5 times the usual growth, a dose 1,000 times as long was run too, which counts only if its own rise is steep. All those runs start from the clean face, which a longer dose can poison sooner, so a rise can be missed. The amounts are given up to 400 °C, and not for the further runs. All four functionals put every checked deposition from a halide, a carbonyl or RuO4 too far uphill, by about half of its enthalpy's mean size, so a lack of growth, or etching, may be false even where they agree.", "doubt": "The precursor's carbon has no sink in the model's main runs, so any that stays shuts the face, and limits the growth by assumption. A lack of deposition by the precursor alone, or a window's upper end, is therefore no sign that it's stable. In the other limit, if its carbon can also become graphite with no barrier, which may be too easy, the precursor alone first goes on depositing at 425 °C in rev-vdW-DF2. Only bare C atoms and chains become graphite, so any other fragments can jam the face, and delay that by over 100 K. IrO2 or IrO3 leaves as fast as its vapour pressure in the model allows at 325 to 650 °C in rev-vdW-DF2; 500 to 650 °C in r²SCAN+rVV10; 325 to 650 °C in optB88-vdW. That rate is an upper bound, and the pressure can be several powers of ten off, so any etching, onset or end of growth there is unsure. Up to 400 °C the film is etched as IrO3 in only some functionals (375 to 400 °C in rev-vdW-DF2; 50 to 400 °C in RPBE), so that may be their error. At 50 °C that gas's vapour pressure is about 1e-21 Pa in rev-vdW-DF2, 1e-30 Pa in r²SCAN+rVV10, 1e-22 Pa in optB88-vdW and 1e2 Pa in RPBE.", "rev-vdW-DF2": {"outcomes": {"50 °C": "no growth of Ir, with solid C favoured", "75 to 100 °C": "no growth of Ir", "125 to 350 °C": "self-limited growth", "375 to 650 °C": "etching"}, "°C": [100, 150, 200, 250, 300, 350, 400], "Ir in a cycle": [0.14, 1.4, 1.6, 1.5, 1.7, 1.1, -5.2], "Ir from the precursor alone, with no sink for its carbon": [0, 0, 0, 0, 0, 0, 0], "Ir from the precursor alone, if its residues can form solids, and its carbon graphite, with no barrier": [0, 0, 0, 0, 0, 0, 0], "still_changing_in_the_last_cycle": "75 °C", "earlier_cycles_that_did_grow_where_the_last_doesn't,_if_ten_or_more": {"75 °C": 35, "100 °C": 22}, "C left in broken ligands by its first dose": [15, 14, 15, 15, 17, 18, 17], "at_100_°C_where_the_cycles_give_no_growth": {"left_on_each_nm2": {"CCHCHCHCHC*": 2.3, "O*": 0.96, "H*": 0.14, "CCHCHC*": 0.086}, "most_limiting_step": "None was found within a few cycles, but making Ir(MeCp)(chd)* → Ir(chd)* + (MeCp)* ten times faster both ways helps later. Over the last 20 of 200 more cycles the mean growth is 0.57 with that haste, and 0.14 without. No other step was followed so long."}}, "r²SCAN+rVV10": {"outcomes": {"50 °C": "no growth of Ir", "75 to 100 °C": "no growth of Ir, with solid C favoured", "125 to 550 °C": "self-limited growth", "575 to 650 °C": "etching"}, "°C": [100, 150, 200, 250, 300, 350, 400], "Ir in a cycle": [0.014, 1.7, 2.1, 2.0, 1.9, 1.8, 1.6], "Ir from the precursor alone, with no sink for its carbon": [0, 0, 0, 0, 0, 0, 0], "Ir from the precursor alone, if its residues can form solids, and its carbon graphite, with no barrier": [0, 0, 0, 0, 0, 0, 0], "earlier_cycles_that_did_grow_where_the_last_doesn't,_if_ten_or_more": {"100 °C": 60}, "C left in broken ligands by its first dose": [15, 16, 16, 16, 18, 19, 19], "at_100_°C_where_the_cycles_give_no_growth": {"left_on_each_nm2": {"H*": 3.6, "CCHCHCHC*": 2.7, "O*": 2.6, "CCHCHCHCHC*": 0.71}, "most_limiting_step": "CCHCH(O)CHC* → CCHCHO* + CHC*, in the dose and purge of O2. Its barrier on the bare face is 0.90 eV. Made ten times faster both ways, it raises the growth a few cycles later from 0.015 to 0.81, the most of 36 tried that pile up no residue. Over the last 20 of 200 more cycles the mean growth is 0.49 with that haste, and 0.073 without."}}, "optB88-vdW": {"outcomes": {"50 °C": "no growth of Ir, with solid C favoured", "75 °C": "self-limited growth, with solid C favoured", "100 to 375 °C": "self-limited growth", "400 °C": "no growth of Ir", "425 to 650 °C": "etching"}, "°C": [100, 150, 200, 250, 300, 350, 400], "Ir in a cycle": [0.66, 2.4, 2.4, 2.4, 2.4, 2.0, 0.068], "Ir from the precursor alone, with no sink for its carbon": [0.018, 0, 0, 0, 0, 0, 0], "Ir from the precursor alone, if its residues can form solids, and its carbon graphite, with no barrier": [0.025, 0, 0, 0, 0, 0, 1.5], "still_changing_in_the_last_cycle": "75 to 125 °C", "C left in broken ligands by its first dose": [13, 16, 16, 17, 18, 19, 18], "at_50_°C_where_the_cycles_give_no_growth": {"left_on_each_nm2": {"O*": 5.3, "cyclo[C(CH2)CHCHCHCH]*": 1.2, "H*": 1.2, "CCHCHCHCC*": 1.1}, "most_limiting_step": "CCHCHCHCC* → CCHCHCHC* + C*, in the dose and purge of H2. Its barrier on the bare face is 1.00 eV. Made ten times faster both ways, it raises the growth a few cycles later from 0.0032 to 0.077, the most of 45 tried that pile up no residue. Over the last 20 of 200 more cycles the mean growth is 0.013 with that haste, and 0.0054 without."}}, "RPBE": {"outcomes": {"50 to 650 °C": "etching"}, "°C": [100, 150, 200, 250, 300, 350, 400], "Ir in a cycle": [-40, -280, -1300, -4600, -12000, -26000, -49000], "Ir from the precursor alone, with no sink for its carbon": [0, 0, 0, 0, 0, 0, 0], "Ir from the precursor alone, if its residues can form solids, and its carbon graphite, with no barrier": [0, 0, 0, 0, 0, 0, 0], "C left in broken ligands by its first dose": [0, 0, 0, 0, 0, 0, 0]}, "rev-vdW-DF2, if every adsorbate crowds every other": {"50 to 125 °C": "no growth of Ir, with solid IrO2 favoured", "150 to 175 °C": "no growth of Ir, with solid C favoured", "200 to 225 °C": "self-limited growth", "250 to 350 °C": "self-limited growth, with solid C favoured", "375 °C": "no growth of Ir, with solid C favoured", "400 to 500 °C": "etching, with solid C favoured", "525 to 650 °C": "etching"}}, "one_simulated_cycle": {"about": "Cycle 4 of rev-vdW-DF2's simulation at 250 °C, on each nm². Only the largest amounts are given.", "doses": [{"dose": "Ir(MeCp)(chd)", "gases_given_off_less_taken_up": {"H2(g)": 5.3, "Ir(MeCp)(chd)(g)": -1.5, "C6H6(g)": 0.48}, "left_after_its_purge": {"CCHCHCHC*": 2.5, "CH*": 0.59, "C*": 0.4, "CHCCHC*": 0.37, "CCHCHC*": 0.17, "CCHC*": 0.1}}, {"dose": "O2", "gases_given_off_less_taken_up": {"O2(g)": -23, "CO2(g)": 15, "H2O(g)": 4.4, "H2(g)": 0.043}, "left_after_its_purge": {"O*": 11, "CCHCHC*": 0.15}}, {"dose": "H2", "gases_given_off_less_taken_up": {"H2O(g)": 11, "H2(g)": -11, "CH4(g)": 0.017}, "left_after_its_purge": {"C*": 0.49, "CH*": 0.1}}]}, "simulated_window_up_to_400_°C": {"rev-vdW-DF2": "125 to 350 °C", "r²SCAN+rVV10": "125 to 400 °C", "optB88-vdW": "100 to 375 °C", "RPBE": "none", "agreement": "The functionals disagree on whether there is one.", "rev-vdW-DF2, if every adsorbate crowds every other": "200 to 225 °C", "rev-vdW-DF2, if the steps whose tops weren't found have no barrier": "125 to 350 °C", "what the precursor's own deposition leaves of each window if its carbon can also become graphite with no barrier": {"rev-vdW-DF2": "125 to 350 °C", "r²SCAN+rVV10": "125 to 400 °C", "optB88-vdW": "100 to 375 °C"}, "caveat": "Within rev-vdW-DF2's window, a long dose of the precursor by itself favours solid C. It might go on decomposing on that solid, which the model can't show, so a real window may end far lower.", "solids_within_a_cycle": "At 250 °C rev-vdW-DF2 favours solid C after Ir(MeCp)(chd), by 0.65 eV an atom; and IrO2 after O2, by 0.46 eV an atom. The model keeps such atoms on top, for another dose to remove, so a real film may be less pure, or that solid.", "self-limited growth, without the window's other conditions": {"rev-vdW-DF2": "125 to 350 °C", "r²SCAN+rVV10": "125 to 400 °C", "optB88-vdW": "75 to 375 °C", "RPBE": "none"}}}